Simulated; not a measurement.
{"formula": "Ca2LaNi4Ga2", "space_group": "C2/m", "property": "orbital make-up of the electronic states", "method": {"name": "r²SCAN, with Löwdin's projections of the states", "program": "our DFT code", "known_error": "In our tests on 61 crystals, our DFT code and VASP agreed within 0.05 eV on a centre and 1 point on a share nine times in ten, but another choice of orbitals often changes a share by 10 to 60% of itself, and typically moves a centre by 0.1 eV, or by 0.3 for an early metal's d and 0.7 for a metal's p."}, "notes": ["Our DFT code projects the states on free atoms' orbitals, made orthogonal by Löwdin's method, and our own script averages over energy, so counts and shares are approximate.", "A shell's centre is the mean energy of the middle 80% of its filled states, over all its element's atoms, and its marks are the means around their 10% and 90% points. Its count includes its share of the bonds, so a formally empty shell has one too.", "Energies are from the Fermi level, and states are counted down to −12 eV, or −17 for La 5d, Ga 4s and Ga 4p. A shell may have gaps between its marks, so its centre is a mean and needn't be a level. Weight in a distant band can pull a mark far out, and the centre too.", "Densities of states are of both spins, and are converged to about 5%, except beside narrow peaks and in dips. Those at the Fermi level are averaged over about 0.1 eV, so beside a steep edge they take in its tail.", "The rest of the states lies in shells that aren't named, such as most elements' outer s, or in no orbital, as between the atoms. Most metals' empty p shells aren't projected on, so their neighbours' counts and shares take in part of that weight.", "The empty d shell of Ca is projected on for the shares, and not for the counts.", "The d shells of Ca and La are wide enough to take in part of the neighbours' states, so their weight in the filled states and at the Fermi level can be too high.", "The f shell of La is empty in the free atom, so its count is mixed in from other states, and its weight in the filled states and at the Fermi level depends much on the projection."], "values": {"filled_shells": {"La 5d": {"electrons_per_atom": 2.2, "centre_eV": -2.47, "lower_mark_eV": -6.0, "upper_mark_eV": -0.4}, "La 4f": {"electrons_per_atom": 0.2, "centre_eV": -1.72, "lower_mark_eV": -3.6, "upper_mark_eV": -0.3}, "Ni 3d": {"electrons_per_atom": 8.9, "centre_eV": -1.76, "lower_mark_eV": -2.9, "upper_mark_eV": -0.9}, "Ga 4s": {"electrons_per_atom": 1.4, "centre_eV": -6.85, "lower_mark_eV": -8.1, "upper_mark_eV": -2.7}, "Ga 4p": {"electrons_per_atom": 2.7, "centre_eV": -2.63, "lower_mark_eV": -4.5, "upper_mark_eV": -0.4}}, "states_at_the_fermi_level_per_eV_per_atom": 0.59, "mean_states_per_eV_per_atom_in_ranges_from_the_fermi_level": {"−1.5 to 0 eV": 1.23, "−0.3 to 0 eV": 0.6, "0 to 0.3 eV": 0.61, "0 to 1.5 eV": 0.64}, "shares_at_the_fermi_level_percent": {"Ni 3d": 38, "Ga 4p": 23, "La 5d": 12, "Ca 3d": 10, "La 4f": 2, "Ga 4s": 1, "the rest": 14}, "states_at_the_fermi_level_per_eV_per_atom_of_its_element": {"Ca 3d": 0.27, "La 5d": 0.63, "La 4f": 0.083, "Ni 3d": 0.5, "Ga 4s": 0.037, "Ga 4p": 0.63}}, "structure": {"cell": {"a": 10.111, "b": 4.145, "c": 8.16, "beta": 100.44}, "sites": [["Ca", "4i", 0.374, 0, 0.6115], ["La", "2a", 0, 0, 0], ["Ni", "4i", 0.0867, 0, 0.6437], ["Ni", "4i", 0.2587, 0, 0.9148], ["Ga", "4i", 0.3232, 0, 0.2201]], "relaxed_in": "r²SCAN", "starting_structure": "a calculated one from the Open Quantum Materials Database"}, "ground_state": {"method": "r²SCAN", "program": "our DFT code", "energy_above_hull_meV_per_atom": 7, "magnetic_order": "none"}, "notes_on_the_results": {"notes": ["Within 1.5 eV of the Fermi level the density of states, per eV and atom and averaged over about 0.1 eV, is highest (3.59) at the lower end of that range. Within 1.5 eV of the Fermi level it is lowest (0.58) at −0.05 eV."]}, "run_times": {"this_property": ["Our DFT code, r²SCAN single point with density of states, 2 runs (9 atoms, 405 k-points, 2,312-point k-mesh for the density of states): 44 to 53 s each on 16 vCPUs (AMD EPYC).", "Of these, the runs added for the analysis of the shells (methods run: r²SCAN) used 12 vCPU-minutes.", "Of these, the runs added for the analysis of the Fermi level (methods run: r²SCAN) used 14 vCPU-minutes.", "A calculation may also rest on runs that weren't added for it."]}}